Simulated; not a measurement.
{"material": "amorphous Ta₅₃La₂₁Si₁₈Ti₈ oxide", "nominal_atomic_percent": {"La": 6.65, "O": 68.35, "Si": 5.7, "Ta": 16.77, "Ti": 2.53}, "how_its_cells_were_made": "The learned potential PET-MAD-S 1.6 cooled 6 melts of about 100 atoms (starting temperature 4000 to 4400 K) at 88 to 96 K/ps, with its pressure corrected to DFT's, to 45% of their starting temperature, and then to 300 K in a few ps. VASP, in r²SCAN+rVV10 without spin, then relaxed each glass's atoms and volume at 0 K. Springs kept the hot anions from pairing. So fast a quench leaves more disorder than a real glass has, and the composition may really crystallise or unmix.", "cell": "Number 1 of 5. One cell's values scatter about the glass's.", "atoms_in_the_cell": {"La": 7, "O": 69, "Si": 6, "Ta": 17, "Ti": 2}, "structure": {"method": "A learned potential's quench, last relaxed in r²SCAN+rVV10 by our DFT code.", "cubic_cell_side_angstrom": 11.132, "positions_angstrom": {"La": [[7.04, 2.37, 2.62], [0.74, 3.92, 9.72], [7.68, 10.7, 0.1], [1.72, 2.85, 6.21], [6.62, 5.27, 5.81], [7.7, 3.41, 10.02], [1.59, 10.75, 10.4]], "O": [[6.15, 6.31, 1.91], [4.28, 8.0, 2.87], [5.97, 8.33, 0.02], [6.4, 8.71, 3.91], [10.04, 3.8, 3.22], [4.59, 6.7, 9.36], [8.86, 6.01, 5.7], [4.72, 5.05, 7.23], [2.44, 1.2, 4.44], [3.35, 7.27, 0.57], [3.91, 1.59, 6.57], [4.43, 1.38, 9.42], [3.64, 9.91, 0.18], [8.94, 1.67, 1.05], [0.08, 6.98, 4.87], [7.58, 9.54, 8.95], [3.75, 5.46, 2.58], [8.27, 4.56, 0.96], [5.4, 3.88, 9.66], [2.77, 6.71, 7.2], [9.05, 9.02, 7.08], [9.23, 1.07, 6.93], [4.65, 6.64, 5.25], [9.06, 8.83, 10.75], [2.5, 10.94, 8.21], [2.36, 8.4, 9.68], [8.97, 6.67, 8.4], [8.52, 1.29, 9.54], [2.05, 5.93, 9.84], [6.3, 1.73, 0.21], [0.48, 2.05, 8.12], [10.55, 10.34, 8.93], [4.67, 1.32, 2.89], [9.6, 3.99, 8.74], [6.05, 4.44, 3.73], [3.34, 1.27, 0.72], [2.09, 10.57, 2.45], [7.76, 10.7, 5.38], [6.53, 0.43, 7.48], [9.1, 8.4, 4.51], [0.4, 1.33, 1.9], [0.69, 10.2, 5.0], [6.04, 1.7, 5.0], [0.76, 8.51, 7.29], [10.1, 10.7, 3.26], [1.64, 7.08, 2.24], [2.84, 8.39, 5.13], [5.62, 10.09, 1.67], [4.64, 10.35, 6.1], [4.85, 9.63, 8.77], [7.51, 0.18, 2.68], [7.26, 3.31, 7.15], [11.03, 1.44, 10.5], [8.48, 2.5, 4.74], [0.01, 7.61, 9.63], [4.22, 10.25, 3.83], [3.14, 3.81, 10.68], [9.35, 6.3, 3.06], [11.12, 1.87, 4.58], [10.45, 3.91, 5.96], [0.72, 9.07, 0.59], [6.17, 8.31, 6.45], [10.82, 3.55, 0.75], [7.99, 8.84, 2.02], [2.58, 3.94, 8.16], [5.3, 3.76, 1.35], [0.34, 5.66, 7.83], [10.96, 6.1, 0.6], [2.75, 4.71, 5.37]], "Si": [[3.23, 6.95, 2.18], [9.61, 6.89, 4.54], [10.49, 1.95, 0.84], [10.01, 3.07, 4.66], [5.29, 5.0, 2.4], [3.61, 5.74, 6.19]], "Ta": [[4.81, 8.64, 4.98], [4.31, 0.8, 4.78], [10.12, 0.99, 8.59], [3.91, 10.89, 1.89], [9.48, 8.47, 9.02], [1.26, 7.4, 0.24], [4.35, 8.42, 10.12], [1.06, 8.49, 5.5], [6.22, 8.22, 1.95], [7.48, 1.67, 6.31], [8.41, 10.01, 3.66], [7.32, 9.68, 7.09], [3.85, 4.92, 9.14], [9.85, 5.03, 1.73], [0.76, 0.38, 3.52], [4.55, 2.51, 11.03], [4.23, 0.22, 7.95]], "Ti": [[9.81, 5.26, 7.44], [1.46, 7.15, 8.43]]}}, "density": {"method": "The volume that VASP's r²SCAN+rVV10 gave after the learned potential's quench.", "known_error": "It was 4% from the measured density (root mean square) in 45 oxide glasses and dense films.", "g_per_cm3": 6.52}, "thermal_conductivity": {"method": "Calculated by the harmonic theory of Allen and Feldman, in r²SCAN+rVV10 without spin, by our plane-wave PAW DFT code. That relaxed the cell's atoms again at its volume, to 0.003 eV/Å, and found its force constants by perturbation theory, at 500 eV and Γ. They were interpolated to 4×4×4 wavevectors, with the long-ranged forces of the Born charges. A mode's diffusivity sums its couplings to the others by the heat flux, and we gave that sum's delta function a Gaussian's standard deviation of 1.1 meV, which is four spacings of the lower half of the modes. The modes have Bose–Einstein statistics, and the structure is frozen at every temperature. Anharmonicity, the long free paths of sound waves, any electrons' heat and a film's interfaces are left out.", "known_error": "It usually reads low, and it failed its check on films. For about 55 bulk oxide glasses at room temperature, it gave a median 0.8 of the measured value, and 0.65 to 1.1 for eight in ten. About a quarter of those were measured as diffusivities, which we multiplied by our own heat capacities. For 19 oxide and nitride films the median was 0.8 too, but that range was 0.5 to 1.6, and it predicted the changes between one laboratory's films no better than assuming none. In–Zn and In–Ga–Zn oxides read 0.45 to 0.75, and no oxide of Hf or Zr could be checked. Other temperatures are nearly unchecked, and the cold values can be much lower still, as Si₃N₄'s was at 100 K.", "cautions": ["Some of these results are doubtful; see the notes after them."], "at_300_k_w_per_m_k": 0.665, "along_x_y_and_z_at_300_k_w_per_m_k": [0.625, 0.668, 0.702], "by_temperature_w_per_m_k": {"100 K": 0.354, "150 K": 0.471, "200 K": 0.556, "250 K": 0.618, "300 K": 0.665, "400 K": 0.726, "500 K": 0.763, "600 K": 0.785}, "notes_on_the_results": {"cautions": ["In this cell, some interpolated modes away from Γ are imaginary, and are left out."]}}, "dielectric_response": {"method": "Perturbation theory in r²SCAN+rVV10 by our DFT code, on a shifted 2×2×2 mesh, with the ions' part from the harmonic modes at Γ. One soft mode can dominate that part in a cell.", "known_error": "These weren't themselves checked against measurements. In 356 oxide cells both constants were a median 2% above those of a method in VASP, whose static constant erred by about 25% against measured oxides. That one was 1.6 to 1.8 times too high for five of nine films with much La or Zr, and only 0.4 to 0.6 of the four highest measured constants, those of Nb₂O₅, SrTa₂O₆, LaLuO₃ and a bismuth borate.", "electronic_dielectric_constant": 4.03, "static_dielectric_constant": 22.0, "mean_born_charges_e": {"La": 4.35, "O": -2.36, "Si": 3.72, "Ta": 5.9, "Ti": 4.94}}, "notes_on_the_results": {"remarks": ["One melt gave no relaxation. The relaxation stalled."]}, "run_times": ["r²SCAN+rVV10 relaxation, perturbation theory with a field and Allen–Feldman sums in our DFT code (101 atoms): 555 s on 16 vCPUs (AMD EPYC)."]}